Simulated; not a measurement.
{"formula": "Nb2Cr3Al", "space_group": "R-3m", "property": "orbital make-up of the electronic states", "method": {"name": "r²SCAN, with Löwdin's projections of the states", "program": "our DFT code", "known_error": "In our tests on 61 crystals, our DFT code and VASP agreed within 0.05 eV on a centre and 1 point on a share nine times in ten, but another choice of orbitals often changes a share by 10 to 60% of itself, and typically moves a centre by 0.1 eV, or by 0.3 for an early metal's d and 0.7 for a metal's p."}, "notes": ["Our DFT code projects the states on free atoms' orbitals, made orthogonal by Löwdin's method, and our own script averages over energy, so counts and shares are approximate.", "A shell's centre is the mean energy of the middle 80% of its filled states, over all its element's atoms, and its marks are the means around their 10% and 90% points. Its count includes its share of the bonds, so a formally empty shell has one too.", "Energies are from the Fermi level, and states are counted down to −17 eV. A shell may have gaps between its marks, so its centre is a mean and needn't be a level. Weight in a distant band can pull a mark far out, and the centre too.", "Densities of states are of both spins, and are converged to about 5%, except beside narrow peaks and in dips. Those at the Fermi level are averaged over about 0.1 eV, so beside a steep edge they take in its tail.", "The rest of the states lies in shells that aren't named, such as most elements' outer s, or in no orbital, as between the atoms. Most metals' empty p shells aren't projected on, so their neighbours' counts and shares take in part of that weight.", "The remaining notes are on the crystal's structure and ground state.", "r²SCAN puts the magnetic metals Cr, Fe and Co too low in energy beside many of their compounds, so one that has been made can seem unstable, most of all where that element is among its competing phases."], "values": {"filled_shells": {"Nb 4d": {"electrons_per_atom": 4.2, "centre_eV": -1.98, "lower_mark_eV": -4.2, "upper_mark_eV": -0.6}, "Cr 3d": {"electrons_per_atom": 5.2, "centre_eV": -1.8, "lower_mark_eV": -3.5, "upper_mark_eV": -0.6}, "Al 3p": {"electrons_per_atom": 2.3, "centre_eV": -3.02, "lower_mark_eV": -4.8, "upper_mark_eV": -1.1}}, "states_at_the_fermi_level_per_eV_per_atom": 0.54, "mean_states_per_eV_per_atom_in_ranges_from_the_fermi_level": {"−1.5 to 0 eV": 1.17, "−0.3 to 0 eV": 0.67, "0 to 0.3 eV": 0.41, "0 to 1.5 eV": 1.0}, "shares_at_the_fermi_level_percent": {"Cr 3d": 49, "Nb 4d": 31, "Al 3p": 4, "the rest": 15}, "states_at_the_fermi_level_per_eV_per_atom_of_its_element": {"Nb 4d": 0.5, "Cr 3d": 0.53, "Al 3p": 0.14}}, "structure": {"cell": {"a": 4.816, "c": 12.647}, "sites": [["Nb", "6c", 0, 0, 0.3778], ["Cr", "9d", 0.5, 0, 0.5], ["Al", "3a", 0, 0, 0]], "relaxed_in": "r²SCAN", "starting_structure": "a calculated one from the Alexandria database"}, "ground_state": {"method": "r²SCAN", "program": "our DFT code", "energy_above_hull_meV_per_atom": 142, "magnetic_order": "none"}, "notes_on_the_results": {"notes": ["Within 1.5 eV of the Fermi level the density of states, per eV and atom and averaged over about 0.1 eV, is highest (1.97) at +1.30 eV. Within 1.5 eV of the Fermi level it is lowest (0.38) at +0.20 eV."]}, "run_times": {"this_property": ["Our DFT code, r²SCAN single point with density of states (6 atoms, 9×9×9 k-mesh, 17×17×17 k-mesh for the density of states): 12 s on 16 vCPUs (AMD EPYC)."]}}